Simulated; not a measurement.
{"formula": "TaCo4Pd", "space_group": "F-43m", "property": "orbital make-up of the electronic states", "method": {"name": "r²SCAN, with Löwdin's projections of the states", "program": "our DFT code", "known_error": "In our tests on 61 crystals, our DFT code and VASP agreed within 0.05 eV on a centre and 1 point on a share nine times in ten, but another choice of orbitals often changes a share by 10 to 60% of itself, and typically moves a centre by 0.1 eV, or by 0.3 for an early metal's d and 0.7 for a metal's p."}, "notes": ["Our DFT code projects the states on free atoms' orbitals, made orthogonal by Löwdin's method, and our own script averages over energy, so counts and shares are approximate.", "A shell's centre is the mean energy of the middle 80% of its filled states, over all its element's atoms, and its marks are the means around their 10% and 90% points. Its count includes its share of the bonds, so a formally empty shell has one too.", "Energies are from the Fermi level, and states are counted down to −12 eV, or −17 for Ta 5d. A shell may have gaps between its marks, so its centre is a mean and needn't be a level. Weight in a distant band can pull a mark far out, and the centre too.", "Densities of states are of both spins, and are converged to about 5%, except beside narrow peaks and in dips. Those at the Fermi level are averaged over about 0.1 eV, so beside a steep edge they take in its tail.", "The rest of the states lies in shells that aren't named, such as most elements' outer s, or in no orbital, as between the atoms. Most metals' empty p shells aren't projected on, so their neighbours' counts and shares take in part of that weight.", "These states are calculated without spin–orbit coupling, which would split Ta 5d.", "The remaining notes are on the crystal's structure and ground state.", "r²SCAN puts the magnetic metals Cr, Fe and Co too low in energy beside many of their compounds, so one that has been made can seem unstable, most of all where that element is among its competing phases.", "r²SCAN can give a metal moments that are too large, or that the real one lacks, and can choose the wrong order."], "structure": {"cell": {"a": 6.691}, "sites": [["Ta", "4a", 0, 0, 0], ["Co", "16e", 0.6256, 0.6256, 0.6256], ["Pd", "4c", 0.25, 0.25, 0.25]], "relaxed_in": "r²SCAN", "starting_structure": "a calculated one from the Alexandria database"}, "values": {"filled_shells": {"Ta 5d": {"electrons_per_atom": 4.1, "centre_eV": -2.91, "lower_mark_eV": -5.5, "upper_mark_eV": -0.5}, "Co 3d": {"electrons_per_atom": 7.7, "centre_eV": -2.98, "lower_mark_eV": -5.0, "upper_mark_eV": -1.0}, "Pd 4d": {"electrons_per_atom": 9.2, "centre_eV": -3.59, "lower_mark_eV": -5.4, "upper_mark_eV": -1.5}}, "states_at_the_fermi_level_per_eV_per_atom": 1.08, "mean_states_per_eV_per_atom_in_ranges_from_the_fermi_level": {"−1.5 to 0 eV": 0.85, "−0.3 to 0 eV": 0.91, "0 to 0.3 eV": 1.2, "0 to 1.5 eV": 0.91}, "shares_at_the_fermi_level_percent": {"Co 3d": 73, "Ta 5d": 12, "Pd 4d": 6, "the rest": 10}, "states_at_the_fermi_level_per_eV_per_atom_of_its_element": {"Ta 5d": 0.76, "Co 3d": 1.18, "Pd 4d": 0.38}}, "ground_state": {"method": "r²SCAN", "program": "our DFT code", "energy_above_hull_meV_per_atom": 30, "magnetic_order": "ferromagnetic"}, "notes_on_the_results": {"notes": ["Within 1.5 eV of the Fermi level the density of states, per eV and atom and averaged over about 0.1 eV, is highest (1.48) at +0.60 eV. It stays above half of that from −0.23 to +0.97 eV. Within 1.5 eV of the Fermi level it is lowest (0.35) at +1.15 eV."]}, "run_times": {"this_property": ["Our DFT code, r²SCAN single point with density of states (6 atoms, 9×9×9 k-mesh, 17×17×17 k-mesh for the density of states, spin-polarised): 90 s on 4 vCPUs (AMD EPYC)."]}}